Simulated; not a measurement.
{"formula": "Sr5Ga2N4", "space_group": "Cmce", "property": "lattice thermal conductivity", "of": {"temperature_K": 600}, "method": {"name": "the phonons' Boltzmann equation with three-phonon, four-phonon and isotope scattering but none by electrons or spins, and wave-like tunnelling between branches, on forces from r²SCAN", "program": "The DFT code, phono3py 4.13 and FourPhonon 1.3, with our own scripts for the force constants", "known_error": "In our test on six metals, against the lattice's part in published calculations that have the electrons' scattering, three came within 15% and three were about 2 to 4 times too high, and four carbides and nitrides that we checked for their high values were 4 to 9 times too high."}, "notes": ["The crystal is taken as perfectly ordered, and any mixing of its elements on one kind of site, as in a solid solution, would usually lower the conductivity, and greatly if their masses differ widely.", "The conductivity is a mean over directions, for the perfect lattice as it is at 0 K, whether or not that survives to this temperature.", "The force constants were fitted to the forces in 64 randomly displaced supercells, without the long-range forces of Born charges, which need a gap.", "The forces are those of the ferromagnetic state that was calculated, at 0 K. Heat that the spins carry is left out, and so is their scattering of phonons. That scattering would lower the lattice's part, above all where the spins are disordered.", "In r²SCAN the crystal has no gap, or one of under 0.1 eV. Heat that electrons carry, which is most of a good metal's, is left out, and so is their scattering of phonons. In our test, InAs, InSb and black phosphorus, whose calculated gaps are under 0.1 eV, came within 13% of their measured conductivities. Cu, TiC and θ-TaN came within 15% of the lattice's part in published calculations that have that scattering, but W was 4 times as high. Al was about 2 to 3.5 times as high as published even without it. TiN, HfN, TaC and NbC, which were checked for their high values, were 4 to 9 times as high as published lattice parts.", "The strongest bonds set the cubic forces' share, which says little of a loosely held atom.", "The carriers' medians are weighted by the heat that each mode carries, and that of the free path needn't be the product of the other two. These medians follow whichever modes still carry the heat, so more scattering can raise them.", "Branches are counted from the lowest at each wavevector.", "The phonons' mesh has 270 wavevectors, and a listed mode's share of the heat is that of all its equivalent wavevectors together. The modes nearest Γ also stand for the longer waves that the mesh misses, so their shares, and those of the lowest frequencies, depend on the mesh. The four-phonon rates are sampled at random, so the lifetime and share of a mode that is scattered mostly that way can be far off.", "Tunnelling between branches is in the conductivity, and is left out of the shares of the heat and of the medians.", "An element's sites are numbered in the order in which the structure lists them.", "The heat capacity and the diffusivity too are the vibrations' alone.", "The supercells' electrons are smeared by 0.2 eV, which weakens any anomaly that comes from the Fermi surface.", "Wavevectors q are in the reciprocal axes of the conventional cell.", "The remaining notes are on the crystal's structure and ground state.", "r²SCAN can give a metal moments that are too large, or that the real one lacks, and can choose the wrong order."], "caution": "Some of these results are doubtful; see the notes after them.", "values": {"conductivity_W_per_m_K": 1.3, "conductivity_by_axis_W_per_m_K": {"a": 1.5, "b": 1.5, "c": 0.97}, "isotopically_pure_conductivity_W_per_m_K": 1.3, "conductivity_in_100_nm_grains_W_per_m_K": 1.1, "conductivity_by_axis_within_one_100_nm_grain_W_per_m_K": {"a": 1.2, "b": 1.2, "c": 0.82}, "frequency_below_which_heat_is_carried_in_100_nm_grains_cm-1": {"50%": 50, "90%": 152}, "percent_of_heat_by_the_lowest_three_branches_in_100_nm_grains": 51, "lattice_thermal_diffusivity_mm2_per_s": 0.69, "isochoric_heat_capacity_MJ_per_m3_K": 1.91, "heat_carriers": {"median_free_path_nm": 14, "median_speed_km_per_s": 2.4, "median_lifetime_ps": 5.9, "percent_of_heat_capacity_that_carries_half_the_heat": 0.61}, "frequency_below_which_heat_is_carried_cm-1": {"50%": 43, "90%": 131}, "percent_of_heat_by_frequency_cm-1": {"0 to 50": 60, "50 to 100": 24, "100 to 150": 8, "150 to 200": 2, "200 to 250": 0, "250 to 300": 3, "over 300": 3}, "percent_of_heat_by_branch": {"1": 25, "2": 21, "3": 13, "4": 7, "5": 7, "6": 2, "7 to 66": 25}, "modes_that_carry_the_most_heat": [{"branch": 1, "at": "q = (0, 1/5, 0)", "equivalent_wavevectors": 2, "frequency_cm-1": 15, "speed_km_per_s": 2.7, "lifetime_ps": 66, "percent_of_heat": 4.2}, {"branch": 2, "at": "q = (1/9, 0, 0)", "equivalent_wavevectors": 2, "frequency_cm-1": 18, "speed_km_per_s": 2.6, "lifetime_ps": 47, "percent_of_heat": 3.9}, {"branch": 3, "at": "q = (1/9, 1/5, 0)", "equivalent_wavevectors": 4, "frequency_cm-1": 43, "speed_km_per_s": 4.5, "lifetime_ps": 8.9, "percent_of_heat": 3.5}, {"branch": 3, "at": "q = (0, 1/5, 0)", "equivalent_wavevectors": 2, "frequency_cm-1": 29, "speed_km_per_s": 4.9, "lifetime_ps": 14, "percent_of_heat": 3.0}, {"branch": 1, "at": "q = (0, 1/5, 1/3)", "equivalent_wavevectors": 4, "frequency_cm-1": 23, "speed_km_per_s": 2.4, "lifetime_ps": 24, "percent_of_heat": 2.9}, {"branch": 1, "at": "q = (1/9, 0, 0)", "equivalent_wavevectors": 2, "frequency_cm-1": 17, "speed_km_per_s": 2.3, "lifetime_ps": 40, "percent_of_heat": 2.6}, {"branch": 4, "at": "q = (0, 0, 1/3)", "equivalent_wavevectors": 2, "frequency_cm-1": 33, "speed_km_per_s": 4.1, "lifetime_ps": 11, "percent_of_heat": 2.4}, {"branch": 3, "at": "q = (1/9, 0, 0)", "equivalent_wavevectors": 2, "frequency_cm-1": 34, "speed_km_per_s": 4.6, "lifetime_ps": 9.1, "percent_of_heat": 2.4}], "heat_capacity_weighted_anharmonic_linewidth_percent_of_frequency": 5.2, "cubic_forces_at_classical_thermal_displacements_percent_of_harmonic": 30, "four_phonon_percent_of_heat_carrying_phonons_scattering": 17, "tunnelling_percent_of_conductivity": 20}, "structure": {"cell": {"a": 5.242, "b": 11.607, "c": 15.233}, "sites": [["Sr", "4a", 0, 0, 0], ["Sr", "8f", 0, 0.1091, 0.3263], ["Sr", "8f", 0, 0.2271, 0.5838], ["Ga", "8f", 0, 0.0943, 0.8131], ["N", "8f", 0, 0.0712, 0.1588], ["N", "8f", 0, 0.1942, 0.9158]], "relaxed_in": "r²SCAN", "starting_structure": "a guess, made by putting other elements into another crystal's structure, and relaxing or resizing it with learned potentials"}, "ground_state": {"method": "r²SCAN", "program": "dft", "energy_above_hull_meV_per_atom": 29, "magnetic_order": "ferromagnetic", "kind_of_order_is_decided_in_this_method": false}, "notes_on_the_results": {"notes": ["The conductivity would be 18% higher without four-phonon scattering, and unchanged in the relaxation-time approximation.", "Our own correction for the longest sound waves, which phono3py's mesh samples poorly, gives 13% of the conductivity.", "The grains' walls are taken to scatter every phonon. The conductivity in grains includes 0.26 W/(m K) of tunnelling, which was calculated again with the walls' scattering added to the modes' widths. The values by axis within one grain include tunnelling.", "Tunnelling isn't calculated again for the mean values without four-phonon scattering and with one isotope of each element, but is held at 0.26 W/(m K).", "By the fitted force constants, the lowest optical mode at Γ is 37 cm⁻¹, moving the atoms mostly along a, with 47% of its kinetic energy on Ga and 45% on Sr (31% on Sr3); and the lowest mode of the waves that double the cell, at q = (0, 0, 1/2), is 24 cm⁻¹, moving the atoms mostly along a, with 62% of its kinetic energy on Sr (29% on Sr3 and 22% on Sr2) and 30% on Ga. Under 40 cm⁻¹ the fit can be off by tens of cm⁻¹, and can hide a weak instability. A mode can be low because its atoms are heavy, so these shares needn't show which atom is held most loosely.", "At 600 K its phonons are strongly damped. Heat then also shifts their frequencies, which is left out, and can change the value by a third or more.", "A separate calculation of its harmonic spectrum, by frozen waves, found no imaginary mode at its own wavevectors.", "The remaining notes are on the crystal's structure and ground state.", "The magnetic order is undecided, since a rougher run with opposed spins, which are slight within the atomic spheres, ended near or below parallel spins and wasn't followed up."]}, "run_times": {"this_property": ["Drawing of randomly displaced supercells: 2 s on 4 vCPUs (Intel Xeon).", "r²SCAN single point, 68 runs (spin-polarised): from 58 s (66 atoms, 18 k-points) to 7.6 min (110 atoms, 36 k-points) on 16 vCPUs (AMD EPYC), summing to 2.9 h.", "phono3py and FourPhonon, phonon Boltzmann transport with three-phonon scattering and randomly sampled four-phonon processes, after a fit of force constants to given forces (22 atoms, 270 three-phonon q-points): 4.3 min on 16 vCPUs (AMD EPYC).", "Together these used 47 vCPU-hours."]}}